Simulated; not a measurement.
{"formula": "NbO", "space_group": "Pm-3m", "property": "relaxed structure and formation energy", "method": {"name": "r²SCAN", "program": "dft", "known_error": "On oxides and halides in our tests, it missed measured formation enthalpies by 0.07 eV per atom and volumes by 1% on average. Its competing phases and elements may have used any of our builds. Put on one zero, their energies agreed within 0.13 meV per atom in nine of ten, but about one magnetic run in fifty ended in another state."}, "notes": ["A learned potential took the relaxation's first steps, and DFT finished it. No distortion of lower symmetry was looked for, except any that an order of spins or orbitals brings, so the crystal may be unstable against one.", "The hull is built from a list of measured and predicted phases of these elements, in the same method. Most of those were relaxed by a learned potential and then loosely by DFT, which in a few left the potential's cell as it was.", "In our tests the cohesive energies of 22 transition metals missed by 0.4 eV per atom on average, and a compound carries its elements' errors in proportion.", "The states at the Fermi level are averaged over about 0.1 eV.", "The formation energy is relative to bcc Nb and O₂ molecules."], "values": {"formation_energy_eV_per_atom": -2.218, "energy_above_hull_meV_per_atom": 0, "cohesive_energy_eV_per_atom": 6.85, "band_gap_eV": 0.0, "states_at_fermi_level_per_eV_per_atom": 0.35, "unenhanced_sommerfeld_coefficient_mJ_per_K2_per_mol_of_atoms": 0.82, "density_g_per_cm3": 7.23, "volume_Å3_per_atom": 12.5, "magnetic_order": "none", "dimensions_of_bonding": 3, "is_polar": false, "nearest_neighbours_Å": {"Nb–O": 2.11}, "neighbours": {"Nb": "4 O at 2.11 Å and 8 Nb at 2.98 Å", "O": "4 Nb at 2.11 Å"}, "lowest_mixture_of_other_formulas": [{"formula": "Nb4O5", "space_group": "P4_2/nmc", "share_of_atoms": 0.865, "formation_energy_eV_per_atom": -2.408, "structure_is_from": "the Materials Project"}, {"formula": "Nb6O", "space_group": "C2/m", "share_of_atoms": 0.135, "formation_energy_eV_per_atom": -0.622, "structure_is_by_analogy": true}], "energy_above_that_mixture_meV_per_atom": -51}, "measured": ["Measured at an unlisted temperature: a = 4.200 Å (Brauer, Naturwissenschaften 28, 30, 1940; COD 1010410). Cells that old were often given in kX units, and so may be 0.2% too short. The relaxed volume is 1.2% larger.", "The measured enthalpy of formation is −2.175 eV per atom, at room temperature, taken here to be of the form with space group Pm-3m (quoted by Friedrich et al., arXiv:1811.08952, 2018).", "The measured melting point is 2213 K (quoted by Efimenko et al., arXiv:1709.06738, 2017).", "The measured heat capacity is 20.65 J/(K·mol of atoms), at 298 K, from a thermochemical table (quoted by the CRC Handbook of Chemistry and Physics, 2000).", "The measured resistivity is 21 μΩ cm, at room temperature, on a single crystal (quoted by Rimal et al., arXiv:2508.10885, 2025).", "The measured superconducting critical temperature is 1.61 K, by specific heat (Okaz and Keesom, Physical Review B, 1975).", "Another published value of the superconducting critical temperature is about 1.4 K, on a bulk sample (quoted by Yoshimatsu et al., Scientific Reports, 2017).", "A measured enthalpy of formation is usually for about 298 K, and from the elements in their standard states. It includes zero-point motion and the heat that the compound and its elements take up from 0 K, which a calculated formation energy leaves out.", "Measured: Sommerfeld coefficient 1.24 mJ/(K²·mol of atoms) (ordered defect NaCl).", "Measured: band gap 0 eV (NaCl type, a metal, no gap).", "Measured: cohesive energy 7.3 eV per atom (heat of atomization of crystalline solid).", "Measured: density 7.26 g/cm³ (293 K).", "Measured: density 7.3 g/cm³ (cubic, theoretical density).", "Measured: formation enthalpy -406 kJ/mol, or -2.1 eV/atom (298 K).", "Measured: formation enthalpy -405.8 kJ/mol (298 K).", "Measured: formation enthalpy -420 kJ/mol (298 K).", "Measured: volume 12.44 Å³/atom (diffraction)."], "structure": {"cell": {"a": 4.217}, "sites": [["Nb", "3c", 0, 0.5, 0.5], ["O", "3d", 0.5, 0, 0]], "relaxed_in": "r²SCAN", "before_relaxation": {"source": "a measured one from the Crystallography Open Database", "space_group": "Pm-3m", "cell": {"a": 4.2}, "sites": [["Nb", "3c", 0, 0.5, 0.5], ["O", "3d", 0.5, 0, 0]]}}, "notes_on_the_results": {"notes": ["Through its 4 O, Nb shares corners with 12 Nb (Nb–O–Nb 90 to 180°).", "Learned potentials relaxed some other structures of this formula and put them higher, and DFT didn't calculate them. The nearest is in space group Fm-3m, and is estimated to lie about 830 meV per atom higher.", "The relaxed crystal is itself among the listed phases, one from the Materials Project, and the Materials Project or the COD lists a sample in its space group.", "No lower state came from starting with parallel or opposed spins."]}, "run_times": {"relaxation_and_ground_state": ["r²SCAN single point, 9 runs: from 3 s (6 atoms, 256 k-points, spin-polarised, light settings) to 7 s (6 atoms, 1,372 k-points) on 4 vCPUs, summing to 47 s.", "r²SCAN relaxation (6 atoms, 500 k-points, 4 steps): 5 s on 4 vCPUs (Intel Xeon 6975P-C).", "r²SCAN single point with band energies (6 atoms, 686 k-points, bands at 118 k-points): 9 s on 4 vCPUs (Intel Xeon 6975P-C).", "Together these used 4.1 vCPU-minutes."]}}